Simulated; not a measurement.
{"formula": "Rh4Sb3As", "space_group": "Pm", "property": "electric field gradients and quadrupole couplings", "method": {"name": "r²SCAN", "program": "dft", "known_error": "In our tests on 74 crystals, 83 quadrupole couplings of various elements lay typically 10% from the measured ones, and within 25% four times in five, though small ones can be far off."}, "notes": ["The gradients are for atoms at rest. Vzz is the tensor's principal value of largest size. A coupling is the size of eQVzz/h, for the isotope's tabulated quadrupole moment Q (Stone, IAEA, INDC(NDS)-0833, 2021). A site's number counts its element's sites in the structure's order.", "Spin–orbit coupling is left out, which can move the gradients at and beside Sb. In our tests it moved some heavy elements' by next to nothing, and Bi's in Bi₂Se₃ by over half."], "caution": "Some of these results are doubtful; see the notes after them.", "structure": {"cell": {"a": 5.928, "b": 3.809, "c": 6.346, "beta": 90.3}, "sites": [["Rh", "1a", 0, 0, 0], ["Rh", "1a", 0.4801, 0, 0.0979], ["Rh", "1b", 0.0003, 0.5, 0.5956], ["Rh", "1b", 0.4896, 0.5, 0.4739], ["Sb", "1a", 0.3004, 0, 0.7017], ["Sb", "1a", 0.7996, 0, 0.3786], ["Sb", "1b", 0.6977, 0.5, 0.8864], ["As", "1b", 0.1968, 0.5, 0.2038]], "relaxed_in": "r²SCAN", "starting_structure": "a calculated one from the Open Quantum Materials Database"}, "values": {"sites": {"Rh1": {"Vzz_1e21_V_per_m2": 1.78, "asymmetry": 0.98}, "Rh2": {"Vzz_1e21_V_per_m2": -0.87, "asymmetry": 0.18}, "Rh3": {"Vzz_1e21_V_per_m2": -1.88, "asymmetry": 0.32}, "Rh4": {"Vzz_1e21_V_per_m2": -1.98, "asymmetry": 0.74}, "Sb1": {"Vzz_1e21_V_per_m2": 12.1, "asymmetry": 0.82, "isotope": "121Sb", "quadrupole_coupling_size_MHz": 159, "highest_NQR_line_MHz": 43.4}, "Sb2": {"Vzz_1e21_V_per_m2": -12.1, "asymmetry": 0.83, "isotope": "121Sb", "quadrupole_coupling_size_MHz": 159, "highest_NQR_line_MHz": 43.3}, "Sb3": {"Vzz_1e21_V_per_m2": 16.6, "asymmetry": 0.72, "isotope": "121Sb", "quadrupole_coupling_size_MHz": 218, "highest_NQR_line_MHz": 60.3}, "As": {"Vzz_1e21_V_per_m2": 10.9, "asymmetry": 0.52, "Vzz_axis": "at 87° to its shortest bond (to Rh)", "isotope": "75As", "quadrupole_coupling_size_MHz": 82.3, "highest_NQR_line_MHz": 43.0}}}, "ground_state": {"method": "r²SCAN", "program": "dft", "energy_above_hull_meV_per_atom": 27, "magnetic_order": "none"}, "notes_on_the_results": {"notes": ["By Löwdin's projections, As's p orbital along the axis of Vzz holds 1.07 electrons, and the two across it 1.17 each on average. These counts move charge from anions to cations, so they compare only between sites with like neighbours, and to about 0.03 electron. In our tests an imbalance of under 0.2 electron followed the gradient poorly.", "At Rh1, Rh2, Rh3, Rh4, Sb1, Sb2 and Sb3, a coarser mesh of k-points may change the gradient by up to a quarter, or by 0.04 × 10²¹ V/m² where it is small.", "Where the asymmetry is near 1, Vzz's sign and axis say little."]}, "run_times": {"this_property": ["r²SCAN single point with electric field gradients, 2 runs (8 atoms): 30 s (1,260 k-points) and 71 s (2,700 k-points) on 16 vCPUs (AMD EPYC).", "r²SCAN single point (8 atoms, 600 k-points): 26 s on 16 vCPUs (AMD EPYC).", "Together these used 34 vCPU-minutes."]}}